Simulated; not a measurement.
{"formula": "Sc3Fe7B2", "space_group": "R-3m", "property": "electric field gradients and quadrupole couplings", "method": {"name": "r²SCAN", "program": "dft", "known_error": "In our tests on 74 crystals, none a known magnet or with a U, 83 quadrupole couplings lay typically 10% from the measured ones, but small ones can be far off, and in four salts with nearly degenerate d orbitals Fe's Mössbauer splittings were mostly 1.6 to 3 times too large."}, "notes": ["The gradients are for atoms at rest. Vzz is the tensor's principal value of largest size. A coupling is the size of eQVzz/h, for the isotope's tabulated quadrupole moment Q (Stone, IAEA, INDC(NDS)-0833, 2021). A site's number counts its element's sites in the structure's order.", "The gradients are those of the magnetic state, whose order, uneven filling of the orbitals or slight distortion can give a site a gradient or an asymmetry that the structure's symmetry forbids. Where it makes a site's atoms differ, the largest is given. An NQR line leaves out the hyperfine field of that order, which would split it.", "The remaining notes are on the crystal's structure and ground state.", "r²SCAN puts the magnetic metals Cr, Fe and Co too low in energy beside many of their compounds, so one that has been made can seem unstable, most of all where that element is among its competing phases.", "r²SCAN can give a metal moments that are too large, or that the real one lacks, and can choose the wrong order."], "values": {"sites": {"Sc1": {"Vzz_1e21_V_per_m2": -0.29, "asymmetry": 0.0, "isotope": "45Sc", "quadrupole_coupling_size_MHz": 1.52, "highest_NQR_line_MHz": 0.326}, "Sc2": {"Vzz_1e21_V_per_m2": 0.1, "asymmetry": 0.0, "isotope": "45Sc", "quadrupole_coupling_size_MHz": 0.526, "highest_NQR_line_MHz": 0.113}, "Fe1": {"Vzz_1e21_V_per_m2": -5.88, "asymmetry": 0.0}, "Fe2": {"Vzz_1e21_V_per_m2": -7.47, "asymmetry": 0.06}, "B": {"Vzz_1e21_V_per_m2": -0.71, "asymmetry": 0.0, "Vzz_axis": "along c", "isotope": "11B", "quadrupole_coupling_size_MHz": 0.702, "highest_NQR_line_MHz": 0.351}}}, "structure": {"cell": {"a": 4.986, "c": 21.235}, "sites": [["Sc", "3a", 0, 0, 0], ["Sc", "6c", 0, 0, 0.143], ["Fe", "3b", 0, 0, 0.5], ["Fe", "18h", 0.1666, 0.8334, 0.2622], ["B", "6c", 0, 0, 0.3326]], "relaxed_in": "r²SCAN", "starting_structure": "a calculated one from the Alexandria database"}, "ground_state": {"method": "r²SCAN", "program": "dft", "energy_above_hull_meV_per_atom": 49, "magnetic_order": "ferrimagnetic"}, "notes_on_the_results": {"notes": ["By Löwdin's projections, B's p orbital along the axis of Vzz holds 1.03 electrons, and the two across it 0.95 each on average. These counts move charge from anions to cations, so they compare only between sites with like neighbours, and to about 0.03 electron. In our tests an imbalance of under 0.2 electron followed the gradient poorly.", "At Sc1, Sc2, Fe1 and Fe2, a coarser mesh of k-points may change the gradient by up to a quarter, or by 0.04 × 10²¹ V/m² where it is small."]}, "run_times": {"this_property": ["r²SCAN single point with electric field gradients, 2 runs (12 atoms, spin-polarised): 25 s (675 k-points) and 39 s (1,323 k-points) on 16 vCPUs (AMD EPYC).", "r²SCAN single point (12 atoms, 784 k-points, spin-polarised): 38 s on 16 vCPUs (AMD EPYC).", "Together these used 27 vCPU-minutes."]}}